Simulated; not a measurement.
{"formula": "BaBiSb", "space_group": "P2_1/m", "property": "Bader charges", "method": {"name": "r²SCAN+rVV10, with Bader's analysis of the density", "program": "our DFT code", "known_error": "In our tests on over 100 crystals, our DFT code's and VASP's mean charges of an element differed by 0.01 e in the median, and by about 0.3 e at most, in perchlorates, where our DFT code's match a calculation with all the electrons."}, "notes": ["A Bader charge is not an oxidation state: in a salt it's usually smaller, and in an alloy it also counts how the atoms share the space.", "Our own script averages the atoms' charges, and gives any maximum of the density on a bond between two like atoms of a non-metal or metalloid to those atoms.", "Electrons between the atoms, as in an electride, count as an atom's unless the density has a maximum there.", "The values leave out spin–orbit coupling."], "caution": "The crystal's structure or ground state is in some doubt; see the notes after the results.", "values": {"mean_charges_e": {"Ba": 1.25, "Bi": -0.52, "Sb": -0.73}, "mean_basin_volumes_Å3": {"Ba": 28.7, "Bi": 40.8, "Sb": 39.4}}, "structure": {"cell": {"a": 5.155, "b": 4.495, "c": 9.623, "beta": 102.55}, "sites": [["Ba", "2e", 0.0877, 0.25, 0.2063], ["Bi", "2e", 0.6897, 0.25, 0.4794], ["Sb", "2e", 0.4553, 0.25, 0.8991]], "relaxed_in": "r²SCAN+rVV10", "starting_structure": "a calculated one, made by putting other elements into a structure from the Materials Project or the Crystallography Open Database and relaxing it with the learned potential PET-OMat"}, "ground_state": {"method": "r²SCAN+rVV10", "program": "our DFT code", "energy_above_hull_meV_per_atom": 0, "magnetic_order": "none"}, "notes_on_the_results": {"notes": ["The remaining notes are on the crystal's structure and ground state.", "Learned potentials relaxed some other structures of this formula and put them higher, and DFT didn't calculate them, so one may still be lower."]}, "run_times": {"this_property": ["Our DFT code, r²SCAN+rVV10 single point with Bader charges (6 atoms, 432 k-points): 15 s on 16 vCPUs (AMD EPYC)."]}}